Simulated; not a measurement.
{"formula": "Ba2Pd5In4", "space_group": "Fmmm", "property": "surface energy and work function", "of": {"face": "(0 0 1)", "terminations": ["2 Pd, with Ba at 1.91 Å beneath it as cut", "Ba, with 2 In at 0.09 Å beneath it as cut"]}, "method": {"name": "r²SCAN on a slab", "program": "dft", "known_error": "In our r²SCAN tests, work functions were 0.2 eV too low on average and up to 0.7 (37 faces of 16 crystals), and five elements' mean surface energies within 21% of measurement; compounds' are untested."}, "notes": ["The surface stress is rough: in our test on one face of a metal, it went from 0.8 to 1.9 N/m with the mesh and the thickness.", "The cut breaks 12.5 Ba–In (4.27 Å), 12.5 Ba–Pd (3.59 Å) and 12.5 Pd–In (2.69 Å) bonds per nm², for the two new faces together.", "The slab's two sides differ, so its energy and stress are their means, and any pair of numbers is in the order of the terminations.", "The slab is bare and stoichiometric. A learned potential (PET-OMat) chose its cut and starting positions, from which r²SCAN relaxed it, with its middle held. A reconstruction may have been missed, and no other thickness was tried."], "caution": "Some of these results are doubtful; see the notes after them.", "structure": {"cell": {"a": 6.129, "b": 10.471, "c": 16.369}, "sites": [["Ba", "8i", 0, 0, 0.367], ["Pd", "4a", 0, 0, 0], ["Pd", "8e", 0.25, 0.25, 0], ["Pd", "8f", 0.25, 0.25, 0.25], ["In", "16m", 0, 0.1621, 0.1275]], "relaxed_in": "r²SCAN", "starting_structure": "a calculated one from the Alexandria database", "slab": {"atoms": 22, "thickness_A": 16.4, "surface_cell": {"a": 6.07, "b": 6.07, "gamma": 119.3}}}, "values": {"mean_surface_energy_J_per_m2": 0.96, "work_function_eV": [3.92, 3.55], "mean_tensile_surface_stress_averaged_over_directions_N_per_m": 0.7, "outer_atoms_move_out_from_slab_middle_A": [{"Pd": -0.14}, {"Ba": -0.28}]}, "ground_state": {"method": "r²SCAN", "program": "dft", "energy_above_hull_meV_per_atom": 47, "magnetic_order": "none"}, "notes_on_the_results": {"notes": ["Another cut of this face, which the learned potential puts about as low or lower, wasn't calculated to the end or failed a check."]}, "run_times": {"this_property": ["The learned potential PET-OMat, first guess at the structure, which DFT may not use (11 atoms): 11 s on 4 vCPUs (AMD EPYC).", "The learned potential PET-OMat, screening and relaxations of candidate slabs, 3 runs (at most 112 atoms): from 52 s (1 face) to 6.1 min (14 faces) on 16 vCPUs (AMD EPYC), summing to 8.3 min.", "r²SCAN relaxation in a fixed cell, 6 runs (cell with vacuum): from 26 s (22 atoms, 36 k-points, 5 steps) to 4.7 min (33 atoms, 30 k-points, 6 steps) on 16 vCPUs, summing to 13 min.", "r²SCAN single point, 12 runs: from 31 s (22 atoms, 81 k-points, cell with vacuum) to 6.2 min (66 atoms, 36 k-points, cell with vacuum) on 16 vCPUs, summing to 20 min.", "Together these used 11 vCPU-hours.", "These runs were for 6 cuts of its faces together."]}}